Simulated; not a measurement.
{"formula": "KNa5Be8O11", "space_group": "P-1", "property": "electric field gradients and quadrupole couplings", "method": {"name": "r²SCAN", "program": "dft", "known_error": "In our tests on 74 crystals, 83 quadrupole couplings of various elements lay typically 10% from the measured ones, and within 25% four times in five, though small ones can be far off."}, "notes": ["The gradients are for atoms at rest. Vzz is the tensor's principal value of largest size. A coupling is the size of eQVzz/h, for the isotope's tabulated quadrupole moment Q (Stone, IAEA, INDC(NDS)-0833, 2021). A site's number counts its element's sites in the structure's order.", "The remaining notes are on the crystal's structure and ground state.", "The gap in r²SCAN is typically 20 to 30% too narrow, by our tests."], "caution": "Some of these results are doubtful; see the notes after them.", "values": {"sites": {"K": {"Vzz_1e21_V_per_m2": 3.09, "asymmetry": 0.59, "isotope": "39K", "quadrupole_coupling_size_MHz": 4.51, "highest_NQR_line_MHz": 2.38}, "Na1": {"Vzz_1e21_V_per_m2": -1.71, "asymmetry": 0.79, "Vzz_axis": "at 22° to its shortest bond (to O)", "isotope": "23Na", "quadrupole_coupling_size_MHz": 4.31, "highest_NQR_line_MHz": 2.37}, "Na2": {"Vzz_1e21_V_per_m2": -1.39, "asymmetry": 0.25, "Vzz_axis": "at 13° to its shortest bond (to O)", "isotope": "23Na", "quadrupole_coupling_size_MHz": 3.51, "highest_NQR_line_MHz": 1.77}, "Na3": {"Vzz_1e21_V_per_m2": -1.72, "asymmetry": 0.72, "Vzz_axis": "towards a neighbouring O", "isotope": "23Na", "quadrupole_coupling_size_MHz": 4.31, "highest_NQR_line_MHz": 2.34}, "Na4": {"Vzz_1e21_V_per_m2": 0.98, "asymmetry": 0.83, "Vzz_axis": "at 55° to its shortest bond (to O)", "isotope": "23Na", "quadrupole_coupling_size_MHz": 2.47, "highest_NQR_line_MHz": 1.37}, "Na5": {"Vzz_1e21_V_per_m2": -1.71, "asymmetry": 0.26, "Vzz_axis": "towards a neighbouring O", "isotope": "23Na", "quadrupole_coupling_size_MHz": 4.31, "highest_NQR_line_MHz": 2.18}, "Be1": {"Vzz_1e21_V_per_m2": 1.26, "asymmetry": 0.11, "isotope": "9Be", "quadrupole_coupling_size_MHz": 1.61, "highest_NQR_line_MHz": 0.805}, "Be2": {"Vzz_1e21_V_per_m2": 1.26, "asymmetry": 0.1, "isotope": "9Be", "quadrupole_coupling_size_MHz": 1.61, "highest_NQR_line_MHz": 0.806}, "Be3": {"Vzz_1e21_V_per_m2": 0.108, "asymmetry": 0.39, "isotope": "9Be", "quadrupole_coupling_size_MHz": 0.138, "highest_NQR_line_MHz": 0.071}, "Be4": {"Vzz_1e21_V_per_m2": 0.145, "asymmetry": 0.55, "isotope": "9Be", "quadrupole_coupling_size_MHz": 0.186, "highest_NQR_line_MHz": 0.097}, "Be5": {"Vzz_1e21_V_per_m2": 1.28, "asymmetry": 0.19, "isotope": "9Be", "quadrupole_coupling_size_MHz": 1.64, "highest_NQR_line_MHz": 0.823}, "Be6": {"Vzz_1e21_V_per_m2": 1.2, "asymmetry": 0.21, "isotope": "9Be", "quadrupole_coupling_size_MHz": 1.53, "highest_NQR_line_MHz": 0.773}, "Be7": {"Vzz_1e21_V_per_m2": 0.29, "asymmetry": 0.7, "isotope": "9Be", "quadrupole_coupling_size_MHz": 0.376, "highest_NQR_line_MHz": 0.203}, "Be8": {"Vzz_1e21_V_per_m2": 0.36, "asymmetry": 0.61, "isotope": "9Be", "quadrupole_coupling_size_MHz": 0.464, "highest_NQR_line_MHz": 0.246}, "O1": {"Vzz_1e21_V_per_m2": 1.29, "asymmetry": 0.99, "isotope": "17O", "quadrupole_coupling_size_MHz": 0.8, "highest_NQR_line_MHz": 0.212}, "O2": {"Vzz_1e21_V_per_m2": -4.7, "asymmetry": 0.07, "isotope": "17O", "quadrupole_coupling_size_MHz": 2.91, "highest_NQR_line_MHz": 0.873}, "O3": {"Vzz_1e21_V_per_m2": -2.03, "asymmetry": 0.3, "isotope": "17O", "quadrupole_coupling_size_MHz": 1.26, "highest_NQR_line_MHz": 0.371}, "O4": {"Vzz_1e21_V_per_m2": 1.99, "asymmetry": 0.35, "isotope": "17O", "quadrupole_coupling_size_MHz": 1.23, "highest_NQR_line_MHz": 0.361}, "O5": {"Vzz_1e21_V_per_m2": 1.72, "asymmetry": 0.25, "isotope": "17O", "quadrupole_coupling_size_MHz": 1.07, "highest_NQR_line_MHz": 0.316}, "O6": {"Vzz_1e21_V_per_m2": -2.8, "asymmetry": 0.66, "isotope": "17O", "quadrupole_coupling_size_MHz": 1.73, "highest_NQR_line_MHz": 0.485}, "O7": {"Vzz_1e21_V_per_m2": -2.66, "asymmetry": 0.47, "isotope": "17O", "quadrupole_coupling_size_MHz": 1.65, "highest_NQR_line_MHz": 0.475}, "O8": {"Vzz_1e21_V_per_m2": -1.37, "asymmetry": 0.96, "isotope": "17O", "quadrupole_coupling_size_MHz": 0.85, "highest_NQR_line_MHz": 0.227}, "O9": {"Vzz_1e21_V_per_m2": -1.59, "asymmetry": 0.51, "isotope": "17O", "quadrupole_coupling_size_MHz": 0.983, "highest_NQR_line_MHz": 0.282}, "O10": {"Vzz_1e21_V_per_m2": 2.66, "asymmetry": 0.98, "isotope": "17O", "quadrupole_coupling_size_MHz": 1.65, "highest_NQR_line_MHz": 0.437}, "O11": {"Vzz_1e21_V_per_m2": -2.84, "asymmetry": 0.27, "isotope": "17O", "quadrupole_coupling_size_MHz": 1.76, "highest_NQR_line_MHz": 0.52}}}, "structure": {"cell": {"a": 6.398, "b": 9.42, "c": 10.409, "alpha": 64.45, "beta": 88.8, "gamma": 70.26}, "sites": [["K", "2i", 0.2564, 0.2302, 0.0617], ["Na", "2i", 0.2324, 0.7348, 0.5388], ["Na", "2i", 0.249, 0.9458, 0.9753], ["Na", "2i", 0.2545, 0.4451, 0.4829], ["Na", "2i", 0.3732, 0.1393, 0.3698], ["Na", "2i", 0.4073, 0.6382, 0.8586], ["Be", "2i", 0.0022, 0.593, 0.7537], ["Be", "2i", 0.0509, 0.9124, 0.7321], ["Be", "2i", 0.1182, 0.7838, 0.2684], ["Be", "2i", 0.1609, 0.2846, 0.7621], ["Be", "2i", 0.229, 0.6112, 0.1418], ["Be", "2i", 0.2827, 0.1099, 0.6494], ["Be", "2i", 0.4085, 0.8434, 0.2962], ["Be", "2i", 0.455, 0.3454, 0.7865], ["O", "2i", 0.0214, 0.7655, 0.1328], ["O", "2i", 0.0264, 0.7598, 0.7249], ["O", "2i", 0.0626, 0.2656, 0.6253], ["O", "2i", 0.1433, 0.9609, 0.2362], ["O", "2i", 0.1904, 0.4625, 0.7226], ["O", "2i", 0.2166, 0.4341, 0.2], ["O", "2i", 0.2833, 0.9286, 0.7229], ["O", "2i", 0.3782, 0.6572, 0.3345], ["O", "2i", 0.4216, 0.1551, 0.8248], ["O", "2i", 0.4398, 0.6442, 0.0818], ["O", "2i", 0.4832, 0.1482, 0.5724]], "relaxed_in": "r²SCAN", "starting_structure": "a guess, made by putting other elements into another crystal's structure, and relaxing or resizing it with learned potentials"}, "ground_state": {"method": "r²SCAN", "program": "dft", "energy_above_hull_meV_per_atom": 0, "magnetic_order": "none"}, "notes_on_the_results": {"notes": ["Where the asymmetry is near 1, Vzz's sign and axis say little."]}, "run_times": {"this_property": ["r²SCAN single point with electric field gradients (50 atoms, 72 k-points): 26 s on 16 vCPUs (Intel Xeon)."]}}